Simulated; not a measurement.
{"formula": "Na3B6O10Cl", "space_group": "P2_12_12_1", "property": "spin–orbit splittings at the band edges", "method": {"name": "r²SCAN with spin–orbit coupling", "program": "dft", "known_error": "In our tests on 11 semiconductors with no atom heavier than tellurium, r²SCAN's split-off energies were typically 5% under the measured ones (in Carrier and Wei, arXiv:cond-mat/0403409), while its gaps are usually too narrow, and its spin splittings have had only one test against measurement (Sakano et al., arXiv:1205.3005)."}, "notes": ["The bands, and so the gap, were made self-consistent with spin–orbit coupling, with no atom moved.", "Coordinates of k are in the reciprocal axes of the conventional cell.", "The remaining notes are on the crystal's structure and ground state.", "The gap in r²SCAN is typically 20 to 30% too narrow, by our tests."], "structure": {"cell": {"a": 7.454, "b": 9.893, "c": 12.788}, "sites": [["Na", "4a", 0.028, 0.2388, 0.2535], ["Na", "4a", 0.0556, 0.2081, 0.7577], ["Na", "4a", 0.0907, 0.9919, 0.0638], ["B", "4a", 0.0137, 0.7281, 0.9744], ["B", "4a", 0.0271, 0.265, 0.9794], ["B", "4a", 0.1203, 0.4973, 0.9325], ["B", "4a", 0.2407, 0.6306, 0.5893], ["B", "4a", 0.2538, 0.3684, 0.5907], ["B", "4a", 0.2555, 0.5, 0.7568], ["O", "4a", -0.0032, 0.1138, 0.5845], ["O", "4a", 0.0201, 0.3735, 0.9145], ["O", "4a", 0.0648, 0.6497, 0.5435], ["O", "4a", 0.0749, 0.3432, 0.5522], ["O", "4a", 0.1205, 0.7374, 0.0617], ["O", "4a", 0.1356, 0.2598, 0.066], ["O", "4a", 0.1843, 0.4991, 0.0449], ["O", "4a", 0.23, 0.6186, 0.7033], ["O", "4a", 0.2242, 0.4961, 0.363], ["O", "4a", 0.2425, 0.6213, 0.2052], ["Cl", "4a", 0.1745, 0.9793, 0.2766]], "relaxed_in": "r²SCAN", "starting_structure": "a measured one from the Crystallography Open Database"}, "values": {"r²SCAN_gap_without_the_coupling_eV": 5.9, "r²SCAN_gap_with_the_coupling_eV": 5.9, "valence_top_at": "near k = (0, 0.17, 0)", "conduction_bottom_at": "Γ", "valence_spin_splitting_meV": 1, "conduction_spin_splitting_meV": 0, "conduction_spin_splitting_coefficient_α_eV_Å": "under 0.05"}, "ground_state": {"method": "r²SCAN", "program": "dft", "energy_above_hull_meV_per_atom": 0, "magnetic_order": "none"}, "notes_on_the_results": {"notes": ["Without the coupling, neither edge is a threefold level that lies clear of the other bands, so no split-off energy is given.", "Spins at the valence edge: the band's two branches lie within 1 meV of each other. The edge lies 0.106 Å⁻¹ from Γ, where time reversal makes them meet, and 1.9 meV higher than the band there. That is more than the splitting, so the edge has been moved by something else, and no linear coefficient describes it.", "Spins at the conduction edge: the band's two branches lie within 1 meV of each other. Near Γ they have no splitting that is linear in k, or one with a coefficient under 0.05 eV Å."]}, "run_times": {"this_property": ["r²SCAN+SOC single point with band energies (80 atoms, 12 k-points, with a search for the band edges over many further k-points): 11 min on 16 vCPUs (Intel Xeon)."]}}